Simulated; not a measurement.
{"formula": "Mg2RhAu4", "space_group": "I4/mmm", "property": "orbital make-up of the electronic states", "method": {"name": "r²SCAN, with Löwdin's projections of the states", "program": "our DFT code", "known_error": "In our tests on 61 crystals, our DFT code and VASP agreed within 0.05 eV on a centre and 1 point on a share nine times in ten, but another choice of orbitals often changes a share by 10 to 60% of itself, and typically moves a centre by 0.1 eV, or by 0.3 for an early metal's d and 0.7 for a metal's p."}, "notes": ["Our DFT code projects the states on free atoms' orbitals, made orthogonal by Löwdin's method, and our own script averages over energy, so counts and shares are approximate.", "A shell's centre is the mean energy of the middle 80% of its filled states, over all its element's atoms, and its marks are the means around their 10% and 90% points. Its count includes its share of the bonds, so a formally empty shell has one too.", "Energies are from the Fermi level, and states are counted down to −12 eV. A shell may have gaps between its marks, so its centre is a mean and needn't be a level. Weight in a distant band can pull a mark far out, and the centre too.", "Densities of states are of both spins, and are converged to about 5%, except beside narrow peaks and in dips. Those at the Fermi level are averaged over about 0.1 eV, so beside a steep edge they take in its tail.", "These states are calculated without spin–orbit coupling, which would split Au 5d."], "caution": "Some of these results are doubtful; see the notes after them.", "values": {"filled_shells": {"Rh 4d": {"electrons_per_atom": 8.7, "centre_eV": -1.67, "lower_mark_eV": -4.7, "upper_mark_eV": -0.6}, "Au 5d": {"electrons_per_atom": 9.8, "centre_eV": -4.57, "lower_mark_eV": -6.1, "upper_mark_eV": -2.7}}, "states_at_the_fermi_level_per_eV_per_atom": 0.33, "mean_states_per_eV_per_atom_in_ranges_from_the_fermi_level": {"−1.5 to 0 eV": 0.81, "−0.3 to 0 eV": 0.46, "0 to 0.3 eV": 0.26, "0 to 1.5 eV": 0.26}, "shares_at_the_fermi_level_percent": {"Rh 4d": 23, "Au 5d": 12, "the rest": 65}, "states_at_the_fermi_level_per_eV_per_atom_of_its_element": {"Rh 4d": 0.53, "Au 5d": 0.071}}, "structure": {"cell": {"a": 5.544, "c": 8.207}, "sites": [["Mg", "4c", 0, 0.5, 0], ["Rh", "2a", 0, 0, 0], ["Au", "8f", 0.25, 0.25, 0.25]], "relaxed_in": "r²SCAN", "starting_structure": "a calculated one from the Alexandria database"}, "ground_state": {"method": "r²SCAN", "program": "our DFT code", "energy_above_hull_meV_per_atom": 31, "magnetic_order": "none"}, "notes_on_the_results": {"notes": ["Within 1.5 eV of the Fermi level the density of states, per eV and atom and averaged over about 0.1 eV, is highest (1.52) at −1.35 eV. It stays above half of that from −1.63 to −0.88 eV, which reaches beyond those 1.5 eV. Within 1.5 eV of the Fermi level it is lowest (0.17) at +0.70 eV.", "The rest of the states lies in shells that aren't named, such as most elements' outer s, or in no orbital, as between the atoms. At the Fermi level it is so large that the named shells are a poor description. Most metals' empty p shells aren't projected on, so their neighbours' counts and shares take in part of that weight."]}, "run_times": {"this_property": ["Our DFT code, r²SCAN single point with density of states (7 atoms, 9×9×9 k-mesh, 16×16×16 k-mesh for the density of states): 22 s on 16 vCPUs (AMD EPYC)."]}}